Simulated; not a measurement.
{"material": "Cu₃Au(111) on TeO₂(100) (paratellurite structure)", "family": "metal films on oxides and halides", "design": {"metal": "Cu3Au(111)", "substrate": "TeO2(100)"}, "interface": "Cu₃Au(111) on TeO₂(100) (paratellurite structure)", "metal_structure": "L1₂", "model": "A clean film on a clean face, at 0 K. It is strained to a common cell with at least six of its atoms to a layer, and never to a smaller one or a multiple of that, even where the two lattices match, so it usually meets the face at many different sites. The work of adhesion is the work to part them, or twice the metal's surface energy if that is less. The contact angle follows from it by the Young–Dupré equation.", "method": "r²SCAN+rVV10 with PAW at 450 eV, in the DFT code. The learned potential PET-MAD searched for the face's reconstruction and the film's placing, and DFT relaxed the lowest that it found, with the ceramic's lower half held and the film's outer layers rigid. There is no dipole correction. Each material's crystal and surface energy, and an insulator's band edges, were calculated once beforehand, and aren't among this design's timed runs.", "check_against_measurements": {"summary": "The work of adhesion was compared with published wetting, mostly read at second hand (Harding 1970, Ogino 1973, Li 1992, Gladkikh 2015, and others). Nearly all is of liquid drops, whose works were divided by 0.78, the median ratio of the liquids' measured tensions to the calculated surface energies. On 46 pairs, changes were 0.73 J/m² off, against 0.84 for predicting none, but changes of substrate alone were no better than predicting none, and Fe, Co and Ni on silica came out about 1 J/m² too low. So the least change is supported only for a change of metal. A single contact angle, fitted to all pairs, does better, at 0.60. Pairs that reacted in the laboratory were left out, though some are allowed here, such as Ti on MgO. The angle was not scored, and the height and the barrier are unchecked. Three pairs that were found later, on Y₂O₃ and BaTiO₃, were missed by 0.4 to 0.6 J/m², and leave those figures nearly as they are. Only 16 of the listed crystals were compared, so the rest are unchecked, as are films of Sb, Bi and compounds.", "properties": {"work of adhesion": {"bar": "missed, with an error in a change of 0.73 J/m² where at most 0.45 was allowed, and 73% of signs right where 80% were needed", "least_change_taken_as_resolved": "0.8 J/m²"}}, "failed": {"a work of adhesion's change between two substrates": "an error in a change of 0.68 J/m², against a bar of 0.45 and 0.60 for predicting no change"}}, "warnings": ["The film is perfectly ordered, and none of its elements is let gather at a face. Its contact angle is only formal."], "work_of_adhesion_J_per_m2": 0.53, "work_to_part_J_per_m2": 0.53, "work_to_part_before_sides_relax_J_per_m2": 0.96, "work_to_part_by_PET_MAD_J_per_m2": 0.37, "given_back_as_sides_relax_J_per_m2": {"film": 0.13, "ceramic": 0.29}, "contact_angle_degrees": 132, "metal_surface_energy_J_per_m2": 1.63, "ceramic_surface_energy_mean_of_both_faces_J_per_m2": 0.66, "first_layer_above_highest_ceramic_atom_angstrom": 2.06, "first_layer_to_nearest_ceramic_atom": {"Au–Te": {"least_angstrom": 2.89, "mean_angstrom": 3.34, "film_atoms": 3, "film_atoms_near_the_least": 2, "near_means_within_angstrom": 0.35}, "Au–O": {"least_angstrom": 2.66, "mean_angstrom": 3.08, "film_atoms": 3, "film_atoms_near_the_least": 1, "near_means_within_angstrom": 0.35}, "Cu–Te": {"least_angstrom": 2.56, "mean_angstrom": 3.23, "film_atoms": 9, "film_atoms_near_the_least": 3, "near_means_within_angstrom": 0.35}, "Cu–O": {"least_angstrom": 2.06, "mean_angstrom": 2.94, "film_atoms": 9, "film_atoms_near_the_least": 3, "near_means_within_angstrom": 0.35}}, "in_the_top_angstrom_of_a_cell_of_the_bare_face": "1 Te and 3 O", "area_angstrom2": 73.1, "film_principal_strains": [0.052, -0.032], "angle_as_laid_between_film_shortest_in_plane_bond_and_face_shortest_repeat_degrees": 28.0, "k_mesh": [3, 3, 1], "electron_barrier_with_HSE06_edges_eV": 1.77, "ceramic_HSE06_gap_on_its_mesh_eV": 4.25, "barrier_range_over_the_middle_atoms_eV": 0.28, "barrier_definition": "The bulk's HSE06 conduction edge, lined up on the electrostatic potential at the slab's middle atoms, less the slab's r²SCAN+rVV10 Fermi level. The range is the span of those atoms' line-ups. That span is between single sites of a thin, relaxed slab, and isn't the mean's error. In 173 test designs the innermost atoms alone moved the mean by at most about 0.25 eV.", "bulk_HSE06_and_r2SCAN_edges_seconds_on_16_CPUs": 32, "crystals": ["TeO₂ is indexed in P41212, with a = 4.788 Å, c = 7.630 Å, as DFT relaxed it. It started from the Crystallography Open Database's entry 1530871, which PET-MAD relaxed first.", "Cu₃Au is indexed in Pm-3m, with a = 3.716 Å, as DFT relaxed it. It started from the Crystallography Open Database's entry 9013496, which PET-MAD relaxed first."], "structure_relaxed_by_PET_MAD": {"cell_angstrom": [[4.788, 7.63, 0.0], [-4.788, 7.63, 0.0], [0.0, 0.0, 28.618]], "elements": ["Te", "Te", "O", "O", "O", "O", "O", "O", "O", "O", "Te", "Te", "Te", "Te", "O", "O", "O", "O", "O", "O", "O", "O", "Te", "Te", "Te", "Te", "O", "O", "O", "O", "O", "O", "O", "O", "Te", "Te", "Te", "Te", "O", "O", "O", "O", "O", "O", "O", "O", "Te", "Te", "Cu", "Cu", "Cu", "Cu", "Cu", "Cu", "Cu", "Cu", "Cu", "Au", "Au", "Au", "Cu", "Cu", "Cu", "Cu", "Cu", "Cu", "Cu", "Cu", "Cu", "Au", "Au", "Au", "Cu", "Cu", "Cu", "Cu", "Cu", "Cu", "Cu", "Cu", "Cu", "Au", "Au", "Au", "Cu", "Cu", "Cu", "Cu", "Cu", "Cu", "Cu", "Cu", "Cu", "Au", "Au", "Au"], "positions_angstrom": [[2.268, 5.615, 5.5], [-2.52, 5.615, 5.5], [0.797, 4.493, 5.656], [0.797, 12.123, 5.656], [-0.762, 9.897, 6.436], [-0.762, 2.267, 6.436], [1.636, 7.189, 6.24], [-3.152, 7.189, 6.24], [-1.504, 12.727, 7.035], [-1.504, 5.097, 7.035], [-0.168, 11.277, 7.432], [-0.168, 3.647, 7.432], [-4.69, 7.7, 7.74], [0.097, 7.7, 7.74], [-3.539, 9.084, 8.291], [1.249, 9.084, 8.291], [-1.657, 10.963, 8.88], [-1.657, 3.333, 8.88], [0.726, 6.246, 8.774], [0.726, 13.876, 8.774], [-1.153, 8.119, 9.389], [3.635, 8.119, 9.389], [-2.279, 9.538, 9.929], [2.509, 9.538, 9.929], [2.248, 5.737, 10.153], [-2.537, 5.732, 10.118], [1.21, 4.241, 10.711], [1.207, 11.859, 10.674], [-0.697, 10.011, 11.32], [-0.715, 2.405, 11.324], [1.648, 7.068, 11.378], [-3.189, 7.014, 11.338], [-1.143, 12.955, 11.723], [-1.077, 5.388, 11.663], [-0.092, 11.508, 12.287], [-0.135, 3.904, 12.305], [-4.541, 7.598, 12.824], [0.336, 7.552, 12.926], [-3.231, 9.069, 12.826], [1.433, 9.169, 13.031], [-1.713, 11.2, 13.708], [-1.878, 3.795, 13.554], [1.167, 6.602, 14.284], [0.972, 14.316, 14.271], [-0.939, 8.46, 14.553], [4.054, 8.919, 14.246], [-2.423, 9.671, 14.526], [2.473, 9.906, 14.588], [1.312, 17.082, 16.832], [1.412, 22.036, 16.321], [1.374, 11.998, 16.798], [1.347, 19.554, 16.802], [6.143, 16.923, 16.856], [1.34, 14.446, 16.297], [-0.875, 18.319, 16.848], [3.944, 15.732, 16.604], [3.896, 20.838, 16.728], [3.85, 18.342, 16.781], [-0.984, 15.72, 16.761], [3.753, 13.184, 16.624], [4.666, 17.029, 18.884], [-0.014, 14.469, 18.793], [-0.109, 19.636, 18.882], [4.685, 19.583, 18.896], [-0.1, 17.008, 18.898], [4.768, 14.534, 18.683], [2.284, 18.3, 18.876], [2.306, 23.386, 18.855], [2.321, 13.225, 18.812], [2.293, 10.677, 18.878], [2.34, 15.725, 18.749], [2.307, 20.876, 18.8], [3.176, 19.581, 20.973], [-1.611, 17.038, 20.973], [3.176, 14.495, 20.973], [3.176, 17.038, 20.973], [3.176, 22.125, 20.973], [3.176, 11.951, 20.973], [5.57, 18.31, 20.973], [0.783, 15.766, 20.973], [0.783, 20.853, 20.973], [0.783, 18.31, 20.973], [5.57, 15.766, 20.973], [0.783, 13.223, 20.973], [1.58, 17.038, 23.118], [1.58, 22.125, 23.118], [1.58, 11.951, 23.118], [1.581, 19.581, 23.118], [6.368, 17.038, 23.118], [1.581, 14.495, 23.118], [-0.813, 18.31, 23.118], [3.974, 15.766, 23.118], [3.974, 20.853, 23.118], [3.974, 18.31, 23.118], [-0.813, 15.766, 23.118], [3.974, 13.223, 23.118]]}, "structure_relaxed_by_DFT": {"cell_angstrom": [[4.788, 7.63, 0.0], [-4.788, 7.63, 0.0], [0.0, 0.0, 28.618]], "elements": ["Te", "Te", "O", "O", "O", "O", "O", "O", "O", "O", "Te", "Te", "Te", "Te", "O", "O", "O", "O", "O", "O", "O", "O", "Te", "Te", "Te", "Te", "O", "O", "O", "O", "O", "O", "O", "O", "Te", "Te", "Te", "Te", "O", "O", "O", "O", "O", "O", "O", "O", "Te", "Te", "Cu", "Cu", "Cu", "Cu", "Cu", "Cu", "Cu", "Cu", "Cu", "Au", "Au", "Au", "Cu", "Cu", "Cu", "Cu", "Cu", "Cu", "Cu", "Cu", "Cu", "Au", "Au", "Au", "Cu", "Cu", "Cu", "Cu", "Cu", "Cu", "Cu", "Cu", "Cu", "Au", "Au", "Au", "Cu", "Cu", "Cu", "Cu", "Cu", "Cu", "Cu", "Cu", "Cu", "Au", "Au", "Au"], "positions_angstrom": [[2.268, 5.615, 5.5], [-2.52, 5.615, 5.5], [0.797, 4.493, 5.656], [0.797, 12.123, 5.656], [-0.762, 9.897, 6.436], [-0.762, 2.267, 6.436], [1.636, 7.189, 6.24], [-3.152, 7.189, 6.24], [-1.504, 12.727, 7.035], [-1.504, 5.097, 7.035], [-0.168, 11.277, 7.432], [-0.168, 3.647, 7.432], [-4.69, 7.7, 7.74], [0.097, 7.7, 7.74], [-3.539, 9.084, 8.291], [1.249, 9.084, 8.291], [-1.657, 10.963, 8.88], [-1.657, 3.333, 8.88], [0.726, 6.246, 8.774], [0.726, 13.876, 8.774], [-1.153, 8.119, 9.389], [3.635, 8.119, 9.389], [-2.279, 9.538, 9.929], [2.509, 9.538, 9.929], [2.272, 5.719, 10.152], [-2.511, 5.712, 10.1], [1.241, 4.231, 10.7], [1.235, 11.849, 10.663], [-0.676, 10.003, 11.269], [-0.689, 2.394, 11.257], [1.69, 7.051, 11.37], [-3.14, 6.997, 11.311], [-1.113, 12.921, 11.68], [-1.042, 5.363, 11.582], [-0.082, 11.473, 12.268], [-0.152, 3.876, 12.276], [-4.53, 7.588, 12.768], [0.363, 7.558, 12.9], [-3.241, 9.067, 12.756], [1.418, 9.172, 13.002], [-1.712, 11.141, 13.619], [-1.878, 3.736, 13.427], [1.196, 6.637, 14.258], [1.008, 14.343, 14.204], [-0.988, 8.432, 14.485], [4.007, 8.854, 14.145], [-2.444, 9.646, 14.457], [2.497, 9.921, 14.578], [1.305, 17.105, 16.792], [1.403, 22.072, 16.298], [1.358, 11.99, 16.719], [1.338, 19.569, 16.726], [6.126, 16.963, 16.799], [1.342, 14.464, 16.274], [-0.903, 18.332, 16.768], [3.947, 15.746, 16.566], [3.9, 20.847, 16.672], [3.81, 18.348, 16.705], [-0.984, 15.736, 16.688], [3.751, 13.204, 16.598], [4.647, 17.033, 18.804], [-0.036, 14.468, 18.73], [-0.119, 19.621, 18.807], [4.678, 19.58, 18.816], [-0.129, 17.016, 18.827], [4.74, 14.522, 18.664], [2.274, 18.305, 18.819], [2.282, 23.389, 18.776], [2.29, 13.221, 18.754], [2.276, 10.681, 18.821], [2.318, 15.727, 18.686], [2.292, 20.875, 18.727], [3.153, 19.577, 20.892], [-1.635, 17.033, 20.892], [3.153, 14.49, 20.892], [3.153, 17.033, 20.892], [3.153, 22.12, 20.892], [3.153, 11.947, 20.892], [5.547, 18.305, 20.892], [0.759, 15.762, 20.892], [0.759, 20.848, 20.892], [0.759, 18.305, 20.892], [5.547, 15.762, 20.892], [0.759, 13.218, 20.892], [1.557, 17.033, 23.037], [1.557, 22.12, 23.037], [1.557, 11.947, 23.037], [1.557, 19.577, 23.037], [6.345, 17.033, 23.037], [1.557, 14.49, 23.037], [-0.837, 18.305, 23.037], [3.951, 15.762, 23.037], [3.951, 20.848, 23.037], [3.951, 18.305, 23.037], [-0.837, 15.762, 23.037], [3.951, 13.218, 23.037]]}, "run_times": ["search of a film's placings with PET-MAD (96 atoms): 120 s on 16 vCPUs (AMD EPYC).", "r²SCAN+rVV10 relaxation of a slab, 5 runs (48 to 96 atoms): 69 to 395 s each on 16 vCPUs (AMD EPYC).", "r²SCAN+rVV10 levels of a slab (96 atoms): 123 s on 16 vCPUs (AMD EPYC)."]}